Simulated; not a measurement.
{"material": "amorphous SiO₂/largely crystalline HfO₂ with an oxide layer of 75% Li and 25% Mo", "family": "dipole layers between amorphous silica and largely crystalline hafnia", "design": {"dopant": "Mo", "codopant": "Li", "share": 75}, "added_cations_1e14_per_cm2": {"Li": 5.44, "Mo": 1.81}, "method": "Learned potentials made this structure. NEP89 quenched the two films, and PET-MAD relaxed them, and then, with every mass set to 25 u, melted the middle of the stack at 5000 K, held it at 3200 K for 4.5 ps, cooled it to 1400 K in 9 ps and then to 100 K, and relaxed it. r²SCAN at 500 eV (PAW, Γ point, dipole correction) then relaxed it for up to 12 steps, towards 0.12 eV/Å. Atoms tagged 0 stayed where the potentials put them, and those tagged 2 moved as one body. The undoped stacks' and crystalline oxides' values were calculated beforehand in the DFT code, with the same PAW files. A threshold shift is the vacuum step of a blank, which is the same stack with a layer of HfO₂, less this stack's.", "check_against_measurements": "This method missed its check: for six elements, differences between mean shifts were 0.32 V off, where 0.25 was allowed and predicting no change gives 0.44. That supports a large change's direction, and not its size. The other quantities are unchecked. No measured shift was compared for Li. No measured shift was compared for Mo.", "limits": "There is no silicon channel, gate metal or fixed charge, and the layer was put at the interface by hand. The potentials have no explicit long-range electrostatics. PET-MAD's energies favour large dipoles more than r²SCAN's do, so it probably exaggerates differences between layers. The slab's free faces can set its gap. The melt's height is fixed by an assumed volume for each oxide, which the added thickness mostly repeats.", "note": "This is one small glass. Its step scatters from glass to glass by 0.6 to 1.2 V, depending on the layer, so only the mean of many is a prediction. A state's shares are as the DFT code divides it among the atoms, and another division would give other shares.", "zero_of_the_shifts": "The blank only adds HfO₂ to HfO₂, which should shift nothing, yet its vacuum step lies 0.26 ± 0.05 V from that of the stack with no layer, for an unknown cause. So the zero of these shifts is unsure by about that much, and those from the blank were mostly more negative than the measured ones.", "threshold_shift_of_all_cells_V": {"mean": -0.818, "standard_error": 0.082, "cells": 128, "mean_from_the_stack_with_no_layer": -0.553}, "r2SCAN": {"vacuum_step_hafnia_less_silica_eV": 0.005, "slab_gap_eV": 2.052, "highest_filled_state_shares": {"Si": 0.04, "O": 0.93, "Hf": 0.0, "Li": 0.02, "Mo": 0.0}, "lowest_empty_state_shares": {"Si": 0.0, "O": 0.39, "Hf": 0.04, "Li": 0.0, "Mo": 0.57}, "threshold_shift_V": -2.147, "largest_force_left_eV_per_angstrom": 0.058, "dopants": {"Li": {"effective_coordination_number": 2.57, "oxygen_bond_angstrom": 1.935, "share_of_its_oxygens_on_Si": 0.62, "share_of_its_oxygens_on_Hf": 0.56}, "Mo": {"effective_coordination_number": 4.7, "oxygen_bond_angstrom": 1.827, "share_of_its_oxygens_on_Si": 0.11, "share_of_its_oxygens_on_Hf": 0.67}}, "Si_O_Si_bridges": 43, "oxygens_on_one_Si": 10, "O_O_bonds": 0}, "structure_from_the_learned_potentials": {"cell_angstrom": [10.5, 10.5, 28.0], "elements": "Si Si O O O Si O Si Si O O Si O O Si O O O O O O Si O O Si Si Si Si O O O Si O O O O Si O Si O O O O O Si O O O Si O O Si O Si O O Si O O O Si O Si O O O O O Si O Si O Hf O Hf O O O O O O O O O Hf Hf Hf Hf O O O O O O O Hf Hf Hf O O O O O Hf Hf O O O O Hf O Hf O O O Hf O Hf Hf O Hf O O Hf O O O O Hf Hf Hf O Hf O O O O O Hf O Hf O O O O O Li Li Mo O O Li O Li Mo O O O O Li Li", "tags": "11010011101110000100101101000010011000100000001101111100010111110011101111111111112121212122211211222122222122221212212212121221212111212111122211111111111111111", "positions_angstrom": [[7.913, 4.921, 12.839], [5.676, 7.491, 9.37], [6.332, 1.3, 5.044], [5.041, 2.913, 13.917], [5.314, 8.679, 8.252], [4.929, 1.329, 5.898], [4.156, 1.165, 12.133], [8.808, 3.796, 10.314], [0.254, 10.235, 11.882], [9.841, 3.925, 6.772], [8.392, 2.294, 10.669], [7.006, 8.99, 14.787], [1.22, 6.093, 14.182], [1.359, 10.039, 5.291], [8.41, 9.022, 7.239], [3.289, 8.158, 5.472], [5.456, 6.79, 6.268], [8.015, 4.916, 11.209], [3.045, 9.826, 7.484], [9.927, 9.384, 6.81], [4.464, 6.455, 9.825], [8.284, 3.799, 7.233], [6.266, 5.115, 13.013], [8.48, 9.432, 15.369], [10.483, 0.13, 5.936], [9.466, 8.563, 9.847], [7.74, 1.018, 5.819], [6.879, 6.454, 6.962], [4.402, 2.863, 5.978], [0.426, 1.409, 6.806], [9.49, 0.726, 12.416], [3.821, 6.833, 6.251], [3.861, 0.31, 5.208], [4.094, 5.35, 14.497], [5.901, 9.874, 15.635], [8.003, 7.577, 6.634], [0.567, 2.962, 7.198], [3.082, 6.84, 7.729], [1.301, 3.654, 10.056], [7.867, 2.301, 6.805], [8.279, 9.181, 8.831], [9.19, 0.723, 5.065], [6.716, 6.516, 8.582], [3.444, 5.372, 5.624], [4.472, 10.071, 8.257], [1.948, 3.514, 6.623], [6.148, 0.41, 18.401], [3.838, 0.209, 9.696], [2.856, 9.693, 5.854], [8.617, 6.11, 13.637], [10.39, 4.055, 10.802], [3.343, 5.698, 8.932], [6.089, 8.1, 10.787], [8.056, 1.138, 11.723], [8.104, 3.951, 8.825], [0.556, 2.949, 8.816], [3.469, 4.04, 6.574], [2.43, 2.579, 10.545], [7.447, 10.14, 6.601], [6.981, 9.095, 13.148], [5.374, 2.249, 12.376], [1.764, 0.384, 11.646], [5.47, 4.459, 14.284], [8.373, 3.486, 13.431], [3.98, 4.497, 8.079], [5.157, 0.792, 7.432], [10.354, 7.494, 9.132], [7.41, 10.374, 10.934], [3.057, 1.076, 10.928], [7.414, 4.981, 6.537], [7.259, 8.908, 11.581], [8.642, 8.09, 11.24], [7.399, 6.582, 18.891], [7.44, 7.97, 17.392], [7.865, 1.641, 18.61], [9.601, 4.51, 15.541], [3.789, 10.146, 17.988], [0.426, 2.038, 14.709], [9.767, 6.999, 16.123], [1.81, 6.779, 16.774], [7.976, 5.316, 17.544], [8.015, 2.214, 16.675], [2.48, 9.57, 22.947], [8.837, 10.47, 18.305], [2.478, 2.886, 21.421], [1.978, 1.907, 15.981], [5.977, 8.134, 21.427], [9.244, 8.947, 17.199], [4.228, 6.731, 20.941], [6.016, 2.73, 19.169], [9.479, 9.566, 22.952], [7.727, 9.253, 21.134], [2.477, 1.51, 22.894], [0.14, 5.161, 17.888], [2.648, 2.655, 19.323], [4.23, 0.22, 22.519], [4.004, 6.425, 18.897], [7.947, 6.1, 15.694], [2.478, 6.76, 22.896], [0.728, 9.253, 21.131], [0.731, 6.732, 20.94], [4.249, 7.664, 17.244], [0.728, 4.003, 21.128], [5.978, 2.886, 21.421], [7.729, 0.219, 22.52], [2.476, 4.318, 22.948], [7.726, 6.733, 20.941], [5.856, 8.002, 19.345], [4.227, 1.482, 20.937], [7.728, 5.47, 22.52], [0.73, 1.481, 20.936], [9.478, 2.885, 21.421], [2.314, 5.335, 19.032], [5.979, 4.314, 22.95], [3.024, 8.225, 14.807], [4.228, 5.47, 22.522], [7.729, 1.481, 20.937], [5.65, 9.154, 17.612], [0.729, 5.469, 22.519], [9.478, 6.756, 22.894], [2.576, 8.907, 16.929], [4.228, 4.004, 21.133], [9.409, 7.595, 19.158], [9.478, 8.135, 21.425], [2.53, 7.962, 19.287], [4.231, 9.256, 21.13], [9.478, 1.505, 22.89], [1.739, 4.14, 15.959], [2.479, 8.136, 21.424], [4.363, 1.587, 18.668], [0.729, 0.22, 22.517], [0.783, 2.079, 17.456], [0.844, 6.944, 18.799], [3.17, 6.964, 12.332], [5.978, 9.564, 22.955], [2.152, 10.453, 15.72], [9.479, 4.316, 22.948], [9.461, 2.887, 19.323], [9.125, 2.641, 15.061], [6.818, 1.507, 12.736], [0.859, 3.463, 18.82], [5.979, 1.504, 22.889], [7.729, 4.004, 21.131], [5.975, 6.755, 22.896], [3.923, 2.119, 16.773], [0.713, 8.812, 17.661], [5.3, 1.335, 15.535], [1.289, 8.01, 8.245], [0.635, 5.527, 16.054], [10.331, 9.852, 10.354], [5.403, 3.261, 11.195], [5.829, 4.946, 11.05], [2.09, 5.083, 9.736], [9.765, 7.597, 13.026], [2.92, 6.671, 13.962], [6.437, 4.578, 15.551], [0.452, 9.067, 12.939], [6.638, 7.433, 15.038], [5.695, 5.458, 18.76], [6.406, 4.153, 17.544], [1.866, 9.679, 13.988]]}, "structure_after_r2SCAN": {"cell_angstrom": [10.5, 10.5, 28.0], "elements": "Si Si O O O Si O Si Si O O Si O O Si O O O O O O Si O O Si Si Si Si O O O Si O O O O Si O Si O O O O O Si O O O Si O O Si O Si O O Si O O O Si O Si O O O O O Si O Si O Hf O Hf O O O O O O O O O Hf Hf Hf Hf O O O O O O O Hf Hf Hf O O O O O Hf Hf O O O O Hf O Hf O O O Hf O Hf Hf O Hf O O Hf O O O O Hf Hf Hf O Hf O O O O O Hf O Hf O O O O O Li Li Mo O O Li O Li Mo O O O O Li Li", "tags": "11010011101110000100101101000010011000100000001101111100010111110011101111111111112121212122211211222122222122221212212212121221212111212111122211111111111111111", "positions_angstrom": [[8.01, 4.976, 12.777], [5.685, 7.501, 9.37], [6.332, 1.3, 5.044], [5.115, 3.025, 13.832], [5.314, 8.679, 8.252], [4.929, 1.329, 5.898], [4.189, 1.238, 12.114], [8.854, 3.807, 10.292], [0.306, 10.248, 11.834], [9.841, 3.925, 6.772], [8.455, 2.304, 10.64], [7.146, 9.061, 14.721], [1.353, 6.222, 14.07], [1.359, 10.039, 5.291], [8.41, 9.022, 7.239], [3.289, 8.158, 5.472], [5.456, 6.79, 6.268], [8.087, 4.965, 11.144], [3.045, 9.826, 7.484], [9.927, 9.384, 6.81], [4.476, 6.467, 9.812], [8.284, 3.799, 7.233], [6.365, 5.179, 12.913], [8.639, 9.483, 15.254], [10.483, 0.13, 5.936], [9.486, 8.555, 9.826], [7.74, 1.018, 5.819], [6.879, 6.454, 6.962], [4.402, 2.863, 5.978], [0.426, 1.409, 6.806], [9.523, 0.71, 12.358], [3.821, 6.833, 6.251], [3.861, 0.31, 5.208], [4.212, 5.472, 14.405], [6.083, 9.974, 15.58], [8.003, 7.577, 6.634], [0.567, 2.962, 7.198], [3.082, 6.84, 7.729], [1.324, 3.667, 10.04], [7.867, 2.301, 6.805], [8.279, 9.181, 8.831], [9.19, 0.723, 5.065], [6.716, 6.516, 8.582], [3.444, 5.372, 5.624], [4.472, 10.071, 8.257], [1.948, 3.514, 6.623], [6.352, 0.503, 18.348], [3.866, 0.222, 9.69], [2.856, 9.693, 5.854], [8.726, 6.162, 13.561], [10.43, 4.061, 10.804], [3.358, 5.704, 8.932], [6.122, 8.116, 10.774], [8.091, 1.153, 11.685], [8.104, 3.951, 8.825], [0.556, 2.949, 8.816], [3.469, 4.04, 6.574], [2.482, 2.617, 10.499], [7.447, 10.14, 6.601], [7.025, 9.193, 13.093], [5.427, 2.314, 12.318], [1.794, 0.437, 11.596], [5.573, 4.562, 14.204], [8.477, 3.536, 13.347], [3.98, 4.497, 8.079], [5.157, 0.792, 7.432], [10.322, 7.454, 9.097], [7.433, 10.409, 10.875], [3.1, 1.118, 10.904], [7.414, 4.981, 6.537], [7.296, 8.948, 11.542], [8.675, 8.121, 11.225], [7.611, 6.663, 18.794], [7.645, 8.02, 17.269], [8.071, 1.734, 18.519], [9.781, 4.586, 15.436], [4.003, 10.253, 17.892], [0.587, 2.088, 14.601], [9.954, 7.071, 15.989], [2.011, 6.854, 16.66], [8.176, 5.379, 17.454], [8.209, 2.293, 16.578], [2.703, 9.669, 22.841], [9.022, 10.55, 18.18], [2.701, 2.985, 21.315], [2.181, 2.031, 15.846], [6.201, 8.234, 21.321], [9.439, 9.028, 17.088], [4.451, 6.83, 20.835], [6.232, 2.842, 19.05], [9.703, 9.665, 22.845], [7.951, 9.352, 21.028], [2.701, 1.609, 22.788], [0.335, 5.254, 17.781], [2.865, 2.754, 19.222], [4.453, 0.32, 22.412], [4.214, 6.523, 18.789], [8.098, 6.188, 15.626], [2.702, 6.859, 22.79], [0.952, 9.352, 21.025], [0.954, 6.832, 20.834], [4.454, 7.778, 17.146], [0.951, 4.102, 21.022], [6.202, 2.986, 21.315], [7.953, 0.318, 22.414], [2.699, 4.417, 22.842], [7.95, 6.832, 20.834], [6.083, 8.093, 19.243], [4.45, 1.581, 20.831], [7.952, 5.569, 22.414], [0.954, 1.58, 20.829], [9.702, 2.985, 21.315], [2.518, 5.435, 18.913], [6.203, 4.414, 22.844], [3.181, 8.34, 14.709], [4.451, 5.569, 22.416], [7.953, 1.581, 20.83], [5.857, 9.259, 17.547], [0.952, 5.568, 22.413], [9.702, 6.856, 22.788], [2.784, 9.016, 16.839], [4.452, 4.103, 21.027], [9.617, 7.686, 19.029], [9.702, 8.235, 21.319], [2.744, 8.066, 19.17], [4.455, 9.355, 21.024], [9.702, 1.605, 22.784], [1.919, 4.24, 15.776], [2.703, 8.235, 21.318], [4.569, 1.69, 18.573], [0.953, 0.32, 22.411], [1.024, 2.197, 17.339], [1.058, 7.049, 18.695], [3.266, 7.109, 12.219], [6.201, 9.663, 22.849], [2.366, 10.57, 15.631], [9.702, 4.415, 22.842], [9.682, 2.971, 19.214], [9.303, 2.726, 14.965], [6.857, 1.552, 12.686], [1.081, 3.555, 18.725], [6.203, 1.603, 22.782], [7.952, 4.103, 21.025], [6.199, 6.854, 22.79], [4.12, 2.224, 16.675], [0.908, 8.896, 17.532], [5.504, 1.42, 15.477], [1.265, 7.92, 8.207], [0.808, 5.618, 15.967], [10.396, 9.82, 10.31], [5.472, 3.268, 11.089], [5.997, 4.927, 10.95], [2.088, 5.106, 9.714], [9.91, 7.609, 12.991], [3.045, 6.798, 13.853], [6.571, 4.673, 15.45], [0.551, 9.101, 12.9], [6.774, 7.507, 14.958], [5.897, 5.566, 18.646], [6.588, 4.235, 17.462], [1.971, 9.783, 13.925]]}, "run_times": ["melt and quench of 2 cells with the learned potential PET-MAD, 64 runs (161 atoms): 2,026 to 5,312 s each on 4 vCPUs (AMD EPYC, Intel Xeon).", "r²SCAN relaxation, 128 runs (161 atoms): 101 to 1,311 s each on 16 vCPUs (AMD EPYC, Intel Xeon).", "HSE06 single point, 4 runs (161 atoms): 416 to 1,036 s each on 16 vCPUs (AMD EPYC, Intel Xeon)."]}